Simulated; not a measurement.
{"formula": "LiCuF3", "space_group": "Cc", "property": "altermagnetism and spin splitting", "method": {"name": "r²SCAN+U (U = 3 eV on Cu)", "program": "dft", "known_error": "Its classing of a given order agreed with a second analysis for all 137 antiferromagnets in our tests, so it is as sure as the calculated order and structure."}, "notes": ["In the calculated order, spins are opposed in all of the Cu–Cu pairs at 3.60 Å and in none at 3.79 Å. The real crystal's pattern can be another.", "The remaining notes are on the crystal's structure and ground state.", "In our tests on five chlorides and bromides, the gap in r²SCAN with a U was up to 1.5 eV too narrow. We have tested no fluoride, whose gap may be several eV too narrow.", "r²SCAN+U can choose the wrong magnetic order, or give one to a crystal that really has none.", "With a U, an order of the d orbitals can distort a crystal far more than it really does."], "structure": {"cell": {"a": 8.855, "b": 5.028, "c": 5.718, "beta": 125.73}, "sites": [["Li", "4a", 0, 0.239, 0], ["Cu", "4a", 0.1977, 0.2533, 0.6106], ["F", "4a", 0.1061, 0.0371, 0.8473], ["F", "4a", 0.2599, 0.4211, 0.3102], ["F", "4a", 0.4462, 0.0929, 0.8394]], "relaxed_in": "r²SCAN+U (U = 3 eV on Cu)", "starting_structure": "a calculated one from the Alexandria database"}, "values": {"is_altermagnet": false, "largest_spin_moment_within_a_sphere_μB": 0.8, "best_other_order_less_best_altermagnet_meV_per_magnetic_atom": -2.7}, "ground_state": {"method": "r²SCAN+U", "program": "dft", "energy_above_hull_meV_per_atom": 14, "magnetic_order": "antiferromagnetic"}, "notes_on_the_results": {"notes": ["It isn't an altermagnet, since a translation takes one spin's atoms to the other's, which makes the two spins' bands the same at every k-point. Of the orders that were searched, the best altermagnet lies 2.7 meV per Cu higher. That compares the best order of each sort on the structure and k-points of the search's rougher runs, and so leaves out what each gains by relaxing.", "The remaining notes are on the crystal's structure and ground state.", "The crystal's relaxation began in space group R3c with 10 atoms in the primitive cell, and didn't keep that symmetry."]}}